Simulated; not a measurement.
{"formula": "HfO2", "space_group": "Pca2_1", "property": "refractive index and optical absorption", "method": {"name": "r²SCAN by independent particles, moved to HSE06's gap, without excitons, local fields, phonons or spin–orbit coupling", "program": "dft", "known_error": "In our tests on 54 crystals with direct gaps over 1.2 eV, it missed the refractive index measured below the gap by 3% on average, while Abbe numbers were about a quarter too high, and absorption near the edge was often only half the measured."}, "notes": ["The onsets share the error of HSE06's gap. In our tests on 19 crystals other than halides to which it gave over 6 eV, HSE06 missed the measured gap, mostly an edge of absorption, by 0.65 eV on average, and was usually too narrow.", "Coordinates of k are in the reciprocal axes of the conventional cell.", "The remaining notes are on the crystal's structure and ground state.", "The gap in r²SCAN is typically 20 to 30% too narrow, by our tests."], "values": {"refractive_index_at_long_wavelengths": 2.09, "electronic_permittivity": 4.37, "refractive_index_at_589_nm": 2.12, "refractive_index_at_589_nm_by_polarisation": {"along a": 2.1, "along b": 2.16, "along c": 2.11}, "birefringence_at_long_wavelengths": 0.049, "birefringence_at_589_nm": 0.052, "abbe_number": 50, "onset_of_direct_absorption_at_1_per_μm_eV": 6.42, "onset_above_band_gap_eV": 0.33, "onset_of_direct_absorption_at_10_per_μm_eV": 6.7, "direct_absorption_at_589_nm_per_μm": 0, "efficiency_of_an_ideal_solar_cell_0.5_μm_thick_by_direct_absorption_percent": 0.0}, "measured": ["Measured on HfO2 (phase not stated): electronic permittivity 4 (from refractive index squared).", "Measured on HfO2 (phase not stated): electronic permittivity 4 (refractive index squared).", "Measured on HfO2 (phase not stated): refractive index 1.95 (infrared).", "Measured on HfO2 (phase not stated): refractive index 2.08 (at 600 nm, 298 K).", "Measured on HfO2 (phase not stated): refractive index 2.122 (at 589 nm)."], "structure": {"cell": {"a": 5.247, "b": 5.03, "c": 5.059}, "sites": [["Hf", "4a", 0.0325, 0.233, 0], ["O", "4a", 0.133, 0.43, 0.3604], ["O", "4a", 0.2321, 0.9612, 0.7499]], "relaxed_in": "r²SCAN", "starting_structure": "a calculated one from the Materials Project"}, "ground_state": {"method": "r²SCAN", "program": "dft", "energy_above_hull_meV_per_atom": 20, "magnetic_order": "none"}, "notes_on_the_results": {"notes": ["Every transition is moved up by 1.17 eV, which makes the least direct gap 6.33 eV, as in HSE06. The band gap in HSE06 is 6.09 eV, and without phonons nothing is absorbed between the two.", "The transition across r²SCAN's least direct gap, at a point near k = (0.07, 0.5, 0), is forbidden or nearly so: its Kane energy 2|p|²/m is under 0.01 eV. The first transition at that point whose mean Kane energy is 1 eV or more lies 1.06 eV higher.", "Some polarisation reaches 1 per μm at 6.41 eV, and at 6.53 eV all of them do, a spread of 0.12 eV. By axis, it is first reached at 6.47 eV along a, 6.41 eV along b and 6.53 eV along c.", "Up to 13 eV, the mean ε₂, smoothed, has peaks of 5.9 at 8.3 eV, 7.0 at 9.3 eV and 7.1 at 11.0 eV.", "The remaining notes are on the crystal's structure and ground state.", "The crystal lies 20 meV per atom above another structure of this formula, a measured one (COD 1528988) in space group P2_1/c."]}, "run_times": {"this_property": ["HSE06 single point with band energies (12 atoms, 36 k-points, bands at 5 k-points): 30 s on 16 vCPUs (AMD EPYC).", "r²SCAN single point with independent-particle optics, 2 runs (12 atoms, 128 k-points): 19 s (1 k-point for the optics, 42 empty bands) and 2.9 min (52 empty bands) on 4 vCPUs.", "Together these used 21 vCPU-minutes."]}}